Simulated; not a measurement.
{"formula": "CaMnFeGe2", "space_group": "I-4m2", "property": "relaxed structure and formation energy", "method": {"name": "r²SCAN", "program": "dft", "known_error": "On magnetic metals in our tests, it missed measured formation enthalpies by 0.08 eV per atom and volumes by 2% on average. Its competing phases and elements may have used any of our builds. Put on one zero, their energies agreed within 0.13 meV per atom in nine of ten, but about one magnetic run in fifty ended in another state."}, "notes": ["A learned potential took the relaxation's first steps, and DFT finished it. No distortion of lower symmetry was looked for, except any that an order of spins or orbitals brings, so the crystal may be unstable against one.", "The hull is built from a list of measured and predicted phases of these elements, in the same method. Most of those were relaxed by a learned potential and then loosely by DFT, which in a few left the potential's cell as it was.", "In our tests the cohesive energies of 22 transition metals missed by 0.4 eV per atom on average, and a compound carries its elements' errors in proportion.", "The states at the Fermi level are averaged over about 0.1 eV.", "Our list of phases has no other structure of this formula, so none was compared.", "The relaxed crystal is itself among the listed phases, one from the Materials Project.", "r²SCAN puts the magnetic metals Cr, Fe and Co too low in energy beside many of their compounds, so one that has been made can seem unstable, most of all where that element is among its competing phases. In our tests, the formation energies of CoSb, Co₂P, Zr₂Co, HfCo₂, FeGe, FeSi and Cr₃Si lay about 0.1 to 0.2 eV per atom above measured ones, but those of Pt's alloys with Cr or Fe (CrPt₃, FePt, FePt₃ and Fe₃Pt) lay about as far below.", "r²SCAN can give a metal moments that are too large, or that the real one lacks, and can choose the wrong order."], "structure": {"cell": {"a": 4.061, "c": 10.906}, "sites": [["Ca", "2a", 0, 0, 0], ["Mn", "2c", 0, 0.5, 0.25], ["Fe", "2d", 0, 0.5, 0.75], ["Ge", "4e", 0, 0, 0.3799]], "relaxed_in": "r²SCAN", "before_relaxation": {"source": "a calculated one from the Materials Project", "space_group": "I-4m2", "cell": {"a": 3.937, "c": 11.082}, "sites": [["Ca", "2a", 0, 0, 0], ["Mn", "2c", 0, 0.5, 0.25], ["Fe", "2d", 0, 0.5, 0.75], ["Ge", "4e", 0, 0, 0.3784]]}}, "values": {"formation_energy_eV_per_atom": -0.381, "energy_above_hull_meV_per_atom": 54, "cohesive_energy_eV_per_atom": 3.93, "band_gap_eV": 0.0, "states_at_fermi_level_per_eV_per_atom": 0.24, "unenhanced_sommerfeld_coefficient_mJ_per_K2_per_mol_of_atoms": 0.57, "density_g_per_cm3": 5.47, "volume_Å3_per_atom": 17.98, "magnetic_order": "antiferromagnetic", "kind_of_order_is_decided_in_this_method": true, "net_moment_μB_per_formula_unit": 0.0, "dimensions_of_bonding": 3, "is_polar": false, "nearest_neighbours_Å": {"Fe–Ge": 2.48, "Mn–Ge": 2.48, "Ca–Ge": 3.16}, "neighbours": {"Ca": "8 Ge at 3.16 Å, 4 Mn at 3.40 Å and 4 Fe at 3.40 Å", "Mn": "4 Ge at 2.48 Å, 4 Fe at 2.87 Å and 4 Ca at 3.40 Å", "Fe": "4 Ge at 2.48 Å, 4 Mn at 2.87 Å and 4 Ca at 3.40 Å", "Ge": "2 Mn at 2.48 Å, 2 Fe at 2.48 Å, 1 Ge at 2.62 Å and 4 Ca at 3.16 Å"}, "lowest_mixture_of_other_formulas": [{"formula": "CaMn2Ge2", "space_group": "I4/mmm", "share_of_atoms": 0.5, "formation_energy_eV_per_atom": -0.516, "structure_is_from": "the Materials Project"}, {"formula": "Fe3Ge", "space_group": "Pm-3m", "share_of_atoms": 0.267, "formation_energy_eV_per_atom": -0.075, "structure_is_from": "the Materials Project"}, {"formula": "CaGe", "space_group": "Cmcm", "share_of_atoms": 0.133, "formation_energy_eV_per_atom": -0.757, "structure_is_from": "the Materials Project"}, {"formula": "CaGe2", "space_group": "R-3m", "share_of_atoms": 0.1, "formation_energy_eV_per_atom": -0.56, "structure_is_from": "the Materials Project"}], "energy_above_that_mixture_meV_per_atom": 54}, "notes_on_the_results": {"notes": ["The formation energy is relative to fcc Ca, antiferromagnetic δ-Mn (lower in r²SCAN than its usual form), ferromagnetic bcc Fe and diamond Ge.", "It has no gap, as the valence and conduction bands overlap, by at least 0.50 eV."]}, "run_times": {"relaxation_and_ground_state": ["The learned potential PET-OMat, first guess at the structure, which DFT may not use (5 atoms): 15 s on 4 vCPUs (Intel Xeon).", "r²SCAN single point, 10 runs (spin-polarised): from 8 s (5 atoms, 512 k-points, light settings) to 44 s (10 atoms, 288 k-points, light settings) on 4 vCPUs, summing to 3.4 min.", "r²SCAN single point, 3 runs (spin-polarised): from 8 s (5 atoms, 972 k-points) to 17 s (10 atoms, 288 k-points, light settings) on 16 vCPUs, summing to 40 s.", "r²SCAN single point (20 atoms, 128 k-points, spin-polarised, light settings): 4 s on one H100 GPU.", "r²SCAN relaxation, 2 runs (5 atoms, spin-polarised): 20 s (400 k-points, 6 steps) and 35 s (512 k-points, 8 steps) on 4 vCPUs (Intel Xeon 6975P-C).", "r²SCAN single point with band energies (10 atoms, 486 k-points, bands at 126 k-points, spin-polarised): 38 s on 16 vCPUs (Intel Xeon).", "r²SCAN single point with band energies (10 atoms, 486 k-points, bands at 403 k-points, spin-polarised): 6 s on one H100 GPU.", "r²SCAN single point with band energies (10 atoms, 486 k-points, bands at 12 k-points, spin-polarised): 46 s on 4 vCPUs (Intel Xeon Platinum 8488C).", "Together these used 42 vCPU-minutes and 10 s of an H100."]}}